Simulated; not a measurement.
{"formula": "Zr3Au5", "space_group": "P4/mmm", "property": "optical response and colour of a metal", "method": {"name": "r²SCAN", "program": "dft", "known_error": "In our tests on 21 metals, its reflectance near 633 nm missed the measured one by 4 percentage points in the median, but by 19 to 28 in copper, TiN and AuAl₂, and in an earlier test by 38 in VN."}, "notes": ["The spectrum is that of independent particles, without local fields or spin–orbit coupling. The free electrons' damping isn't calculated, but taken as 0.1 eV. The transitions between bands are smeared by 0.1 eV, and their lifetimes, which would smooth peaks and dips, are left out.", "A reflectance is a flat surface's at normal incidence, and the colour is that of its mirror reflection in daylight. They and ε are means over polarisations. The film is free-standing and has that mean ε, and the sunlight is AM1.5G. The sphere is far smaller than the wavelength, and a value for a range is a mean over photon energy.", "r²SCAN puts the filled d bands of Au too high, so any transitions from them begin too low, in a true metal by some tenths of an eV. These are the figures of the magnetic order that is given, and can change much with that order. The plasma energy and colour can be far off if the moments are false.", "The lowest plasmon is taken as the first energy at which ε₁ rises through zero with an ε₂ under 2, or under 5 if that zero is sharp. The strongest peak of energy loss can lie far higher. Over 8 eV ε₁ often grazes zero, so the plasmon can be many eV wide, and another zero could have counted. Its energy hasn't been tested against measurement."], "caution": "The crystal's structure or ground state is in some doubt; see the notes after the results.", "structure": {"cell": {"a": 3.555, "c": 12.084}, "sites": [["Zr", "1a", 0, 0, 0], ["Zr", "2h", 0.5, 0.5, 0.3648], ["Au", "1b", 0, 0, 0.5], ["Au", "2g", 0, 0, 0.2446], ["Au", "2h", 0.5, 0.5, 0.1223]], "relaxed_in": "r²SCAN", "starting_structure": "a calculated one from the Alexandria database"}, "values": {"unscreened_plasma_energy_of_free_electrons_eV": 2.53, "least_unscreened_plasma_energy_over_polarisations_eV": 2.05, "polarisation_of_plasmon_and_onset": "across c", "lowest_plasmon_eV": 12.01, "interband_onset_eV": null, "reflectance_percent": {"450 nm": 48, "550 nm": 48, "633 nm": 48, "650 nm": 49}, "permittivity_at_633_nm": {"ε1": 6.0, "ε2": 19}, "interband_ε2": {"0.5 eV": 41, "0.75 eV": 34, "1 eV": 31, "1.25 eV": 29, "1.5 eV": 21, "2 eV": 19, "3 eV": 12, "5 eV": 12}, "colour_CIELAB": {"L*": 75, "a*": 0, "b*": 1, "C*": 1}, "sunlight_absorbed_by_an_opaque_piece_percent": 48, "daylight_through_a_10_nm_film_percent": 24, "width_of_hyperbolic_range_eV": 0.0, "absorption_of_a_small_sphere_in_water_um2_per_um3": {"400 to 700 nm": 14, "700 to 1350 nm": 5.2}, "mean_interband_ε2_from_800_to_2500_nm": 30}, "ground_state": {"method": "r²SCAN", "program": "dft", "energy_above_hull_meV_per_atom": 37, "magnetic_order": "ferrimagnetic", "kind_of_order_is_decided_in_this_method": false}, "notes_on_the_results": {"notes": ["The free electrons' plasma energy is 2.53 eV (2.7 across c and 2.1 along c). The plasmon is given for light polarised across c, where the crystal conducts best. That polarisation's ε₁ first rises through zero at 0.49 eV, but with an ε₂ of 49 that is too damped to count as a plasmon. The lowest zero that is sharp, or has little loss, is the plasmon at 12.01 eV.", "Up to 8 eV, the mean ε₂ of the transitions between bands has a local peak of 14 at 5.5 eV. For light polarised across c, the ε₂ of the transitions between bands is already over 1 at 0.3 eV, the lowest energy that is looked at, so no onset is given. A clear window, in which it stays under 1 just above the plasmon, is looked for only where the plasmon lies under 5 eV.", "At 633 nm, depending on the polarisation, it reflects 45% across c and 55% along c, a contrast of 10 points.", "The absorption of a small sphere of it in water has no strong, clear peak between 0.5 and 5 eV, but rises to 35 μm² per μm³ by 5 eV. The sphere's plasmon needs ε₁ near −3.5 and a small ε₂.", "From 2.30 eV to 3.48 eV, ε₁ is negative for one polarisation and positive for another, and that is the widest of several such stretches. But to count as hyperbolic it has to be larger in size than ε₂ in both, and no such range is 0.05 eV wide. Within that stretch it comes nearest at 2.88 eV, where ε is 4.2 + 13i across c and −4.3 + 14i along c.", "The remaining notes are on the crystal's structure and ground state.", "The magnetic order is undecided, since the lowest states are too close to rank with confidence. DFT often gives a metal weak moments that the real one lacks, so this one's may not be real."]}, "run_times": {"this_property": ["r²SCAN single point with independent-particle optics (8 atoms, 576 k-points, 288-point k-mesh for the optics, 127 bands, k·p interpolation between the k-points, spin-polarised): 3.7 min on 4 vCPUs (AMD EPYC)."]}}